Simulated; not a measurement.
{"formula": "NbMoS4", "space_group": "Cmm2", "property": "refractive index and optical absorption", "method": {"name": "r²SCAN+rVV10 by independent particles, moved to HSE06's gap, without excitons, local fields, phonons or spin–orbit coupling", "program": "dft", "known_error": "We have no test on magnets, and in our tests on 54 other crystals with direct gaps over 1.2 eV, it missed the refractive index measured below the gap by 3% on average."}, "notes": ["The onsets share the error of HSE06's gap. We have no test on such magnets, and in our tests on 44 magnetic insulators of 3d metals HSE06 missed the measured gap by 0.7 eV on average.", "The remaining notes are on the crystal's structure and ground state.", "r²SCAN+rVV10 can choose the wrong magnetic order, or give one to a crystal that really has none."], "caution": "Some of these results are doubtful; see the notes after them.", "values": {"refractive_index_at_long_wavelengths": 5.11, "electronic_permittivity": 26.1, "refractive_index_at_589_nm": 3.04, "refractive_index_at_589_nm_by_polarisation": {"along a": 3.4, "along b": 2.43, "along c": 3.2}, "birefringence_at_long_wavelengths": 1.679, "birefringence_at_589_nm": 0.976, "abbe_number": null, "onset_of_direct_absorption_at_1_per_μm_eV": 0.75, "onset_above_band_gap_eV": 0.22, "onset_of_direct_absorption_at_10_per_μm_eV": 0.75, "direct_absorption_at_589_nm_per_μm": 1.4, "efficiency_of_an_ideal_solar_cell_0.5_μm_thick_by_direct_absorption_percent": 13.5}, "structure": {"cell": {"a": 3.273, "b": 12.301, "c": 5.656}, "sites": [["Nb", "2a", 0, 0, 0], ["Mo", "2b", 0, 0.5, 0.4896], ["S", "4e", 0, 0.1238, 0.656], ["S", "4e", 0, 0.3729, 0.1648]], "relaxed_in": "r²SCAN+rVV10", "starting_structure": "a calculated one from the Open Quantum Materials Database"}, "ground_state": {"method": "r²SCAN+rVV10", "program": "dft", "energy_above_hull_meV_per_atom": 19, "magnetic_order": "antiferromagnetic"}, "notes_on_the_results": {"notes": ["Every transition is moved up by 0.46 eV, which makes the least direct gap 0.75 eV, as in HSE06. The band gap in HSE06 is 0.53 eV, and without phonons nothing is absorbed between the two.", "The transition across r²SCAN+rVV10's least direct gap is weak: its Kane energy 2|p|²/m is 0.29 eV, as a mean over polarisations (0.26 along a, 0.14 along b and 0.46 along c). The first transition at that point whose mean Kane energy is 1 eV or more lies 2.83 eV higher. But absorption is strong just above that gap, so the transition across the least direct gap doesn't describe the edge.", "Up to 8 eV, the mean ε₂, smoothed by 0.1 eV, has peaks of 55 at 0.9 eV, 11 at 3.2 eV and 12 at 5.8 eV.", "Light of 589 nm lies above the direct gap, so the index there is the real part of a complex one, which we haven't tested and which can change fast with the wavelength. The mean index rises by 1.1598 from 656 to 486 nm, for an Abbe number of 1.8, which doesn't count, since the crystal absorbs at or near those wavelengths.", "Sunlight (AM1.5G) offers 65.7 mA/cm² above the band gap of 0.53 eV, of which a film 500 nm thick on a mirror, with no reflection at its front, absorbs 55.0 by direct transitions. With only the radiative loss of a perfect absorber with that gap, a film's efficiency would be 13.5%. That is as uncertain as the absorption near the edge.", "The shift exceeds the gap that it corrects, so the strength of the absorption near the edge is uncertain. Where that absorption is strong, the index is uncertain too, even at long wavelengths. In a magnet one shift for all transitions is crude, and those within an ion's own shell, which colour many such crystals, are missing. Its magnetic order, with its orbitals, has less symmetry than the given structure, and so adds to any difference between polarisations. Domains, or warmth, would average that part out. Local fields would lower the index and the absorption most for light polarised perpendicular to its layers. In our tests on four layered semiconductors, that index less the one within the layers was 0.2 to 0.6 too high, so a large birefringence may be half the real one, and a small one many times too small or of the wrong sign.", "HSE06 can hold up moments and open a false gap in a compound of a 4d or 5d metal that is really a metal, as many ruthenates and molybdates are.", "The remaining notes are on the crystal's structure and ground state.", "Another structure of this formula, one from the Materials Project in space group Pm, lies 6 meV per atom below the crystal.", "Only some starts reach its moments, and DFT often gives such a metal moments that the real one lacks, so this one's may not be real.", "In r²SCAN+rVV10, a gap as narrow as this crystal's is often half the real one, or less."]}, "run_times": {"this_property": ["HSE06 single point with band energies, 4 runs (12 atoms, 30 k-points, spin-polarised): from 49 s (bands at 14 k-points) to 52 s (bands at 12 k-points) on 16 vCPUs (AMD EPYC), summing to 3.4 min.", "PBEsol+U single point, 2 runs (12 atoms, 18 k-points, spin-polarised): 9 to 12 s each on 4 vCPUs (AMD EPYC).", "PBEsol+U search for the lowest filling of the orbitals (12 atoms, 18 k-points, spin-polarised, light settings): 27 s on 4 vCPUs (AMD EPYC).", "r²SCAN+rVV10 single point with independent-particle optics (12 atoms, 480 k-points, 120-point k-mesh for the optics, 116 bands, k·p interpolation between the k-points, spin-polarised): 89 s on 16 vCPUs (AMD EPYC).", "r²SCAN+rVV10 single point with independent-particle optics (12 atoms, 480 k-points, 1 k-point for the optics, 35 empty bands, spin-polarised): 73 s on 16 vCPUs (AMD EPYC).", "Together these used 1.7 vCPU-hours."]}}